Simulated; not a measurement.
{"formula": "Y4C2BiS", "space_group": "P-6m2", "property": "electric field gradients and quadrupole couplings", "method": {"name": "r²SCAN", "program": "dft", "known_error": "In our tests on 74 crystals, 83 quadrupole couplings of various elements lay typically 10% from the measured ones, and within 25% four times in five, though small ones can be far off."}, "notes": ["The gradients are for atoms at rest. Vzz is the tensor's principal value of largest size. A coupling is the size of eQVzz/h, for the isotope's tabulated quadrupole moment Q (Stone, IAEA, INDC(NDS)-0833, 2021, and for Bi arXiv:2503.19488). A site's number counts its element's sites in the structure's order. The gradients are calculated with harder PAW data than usual, which can change the gradients at elements other than Bi by about a tenth.", "Spin–orbit coupling is left out, which can move the gradients at and beside Bi. In our tests it moved some heavy elements' by next to nothing, and Bi's in Bi₂Se₃ by over half."], "caution": "Some of these results are doubtful; see the notes after them.", "structure": {"cell": {"a": 3.701, "c": 14.169}, "sites": [["Y", "2g", 0, 0, 0.3681], ["Y", "2h", "1/3", "2/3", 0.1808], ["C", "2i", "2/3", "1/3", 0.2712], ["Bi", "1a", 0, 0, 0], ["S", "1d", "1/3", "2/3", 0.5]], "relaxed_in": "r²SCAN", "starting_structure": "a calculated one from the Open Quantum Materials Database"}, "values": {"sites": {"Y1": {"Vzz_1e21_V_per_m2": -0.31, "asymmetry": 0.0}, "Y2": {"Vzz_1e21_V_per_m2": 2.47, "asymmetry": 0.0}, "C": {"Vzz_1e21_V_per_m2": 0.42, "asymmetry": 0.0}, "Bi": {"Vzz_1e21_V_per_m2": -82.0, "asymmetry": 0.0, "Vzz_axis": "along c", "isotope": "209Bi", "quadrupole_coupling_size_MHz": 837, "highest_NQR_line_MHz": 140}, "S": {"Vzz_1e21_V_per_m2": 1.64, "asymmetry": 0.0, "isotope": "33S", "quadrupole_coupling_size_MHz": 2.75, "highest_NQR_line_MHz": 1.37}}}, "ground_state": {"method": "r²SCAN", "program": "dft", "energy_above_hull_meV_per_atom": 37, "magnetic_order": "none"}, "notes_on_the_results": {"notes": ["By Löwdin's projections, Bi's p orbital along the axis of Vzz holds 1.42 electrons, and the two across it 1.08 each on average. These counts move charge from anions to cations, so they compare only between sites with like neighbours, and to about 0.03 electron. In our tests such counts followed large changes of a gradient, but not always those of about 10%.", "At Y1, Y2, C and S, a coarser mesh of k-points may change the gradient by up to a quarter, or by 0.04 × 10²¹ V/m² where it is small."]}, "run_times": {"this_property": ["r²SCAN single point with electric field gradients (8 atoms, 2,904 k-points, 800 eV cutoff): 25 s on 16 vCPUs (AMD EPYC).", "r²SCAN single point with electric field gradients (8 atoms, 1,445 k-points, 800 eV cutoff): 54 s on 4 vCPUs (AMD EPYC).", "r²SCAN single point (8 atoms, 676 k-points): 18 s on 4 vCPUs (AMD EPYC).", "Together these used 11 vCPU-minutes."]}}